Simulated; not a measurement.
{"formula": "BaCaMgBi2", "space_group": "Cmc2_1", "property": "quasiparticle band gap", "method": {"name": "G₀W₀ from r²SCAN, without phonons or spin–orbit coupling, but for the values that name the coupling", "program": "dft", "known_error": "In our tests on nine simple compounds of Tl, Pb or Bi, G₀W₀ from r²SCAN was 0.3 eV too wide on average with spin–orbit coupling."}, "notes": ["For the gap with spin–orbit coupling, each band edge is moved as the coupling moves it in r²SCAN.", "The DFT code gives the quasiparticle levels, and our own scripts extrapolate them in plane waves and k-points and interpolate them onto a denser mesh of k-points.", "Coordinates of k are in the reciprocal axes of the conventional cell."], "structure": {"cell": {"a": 4.859, "b": 18.966, "c": 7.509}, "sites": [["Ba", "4a", 0, 0.1978, 0], ["Ca", "4a", 0, 0.0195, 0.2917], ["Mg", "4a", 0, 0.4067, 0.1185], ["Bi", "4a", 0, 0.1655, 0.5151], ["Bi", "4a", 0, 0.4406, 0.5102]], "relaxed_in": "r²SCAN+rVV10", "starting_structure": "a calculated one from the Open Quantum Materials Database"}, "values": {"band_gap_eV": 0.95, "gap_type": "indirect", "valence_top_at": "Γ", "conduction_bottom_at": "zone-boundary point k = (0, 1, 0)", "least_direct_gap_eV": 1.2, "least_direct_gap_at": "near k = (0, 0.48, 0)", "numerical_error_eV": 0.07, "quasiparticle_weight_at_valence_top": 0.77, "quasiparticle_weight_at_conduction_bottom": 0.77, "gap_between_the_same_states_in_r²SCAN_eV": 0.49, "gap_between_the_same_states_with_bare_exchange_eV": 4.8, "band_gap_with_spin_orbit_eV": 0.54, "least_direct_gap_with_spin_orbit_eV": 0.86}, "ground_state": {"method": "r²SCAN+rVV10", "program": "dft", "energy_above_hull_meV_per_atom": 0, "band_gap_eV": 0.47, "band_gap_with_spin_orbit_eV": 0.0, "magnetic_order": "none"}, "notes_on_the_results": {"notes": ["G₀W₀ starts from r²SCAN without rVV10, whose gap on this structure is 0.49 eV.", "On 36 k-points, with the screening and the empty bands cut off at 100 eV, G₀W₀'s gap is an unconverged 0.82 eV. Extrapolating the mesh, from 10 and 36 points, changes that by +0.05 eV. Extrapolating the basis, by runs with harder PAW files and cutoffs of up to 260 eV on a coarser mesh, and by a remainder that is fitted to higher cutoffs in small cells, changes it by +0.08 eV. The numerical error is about ±0.07 eV, mostly from the basis.", "With the coupling, r²SCAN's least direct gap is 0.43 eV. Its bands are taken not to be inverted, since the states on the gap's two sides don't exchange their weights on the elements."]}, "run_times": {"this_property": ["G₀W₀@r²SCAN quasiparticle energies with their ground state, 3 runs (10 atoms): from 26 s (4 k-points, 846 bands, 100 eV screening cutoff) to 2.1 min (10 k-points, 846 bands, 100 eV screening cutoff) on 4 vCPUs (Intel Xeon), summing to 4.0 min.", "G₀W₀@r²SCAN quasiparticle energies with their ground state, 2 runs (10 atoms): 50 s (4 k-points, 1,741 bands, 165 eV screening cutoff) and 77 s (36 k-points, 846 bands, 100 eV screening cutoff) on 16 vCPUs (Intel Xeon).", "G₀W₀@r²SCAN quasiparticle energies with their ground state (10 atoms, 4 k-points, 3,370 bands, 260 eV screening cutoff): 67 s on 60 vCPUs (Intel Xeon).", "r²SCAN+rVV10 single point with band energies, 2 runs (10 atoms, 80 k-points): 22 s (bands at 9 k-points) and 25 s (bands at 1 k-point) on 4 vCPUs (Intel Xeon).", "r²SCAN single point, 2 runs (10 atoms): 16 s (36 k-points) and 23 s (144 k-points) on 4 vCPUs (AMD EPYC).", "r²SCAN single point with band energies (10 atoms, 80 k-points, bands at 102 k-points): 21 s on 16 vCPUs (AMD EPYC).", "r²SCAN single point with band energies, 2 runs (10 atoms, 80 k-points): 23 s (bands at 18 k-points) and 25 s (bands at 14 k-points) on 4 vCPUs (AMD EPYC).", "r²SCAN+SOC single point with band energies, 2 runs (10 atoms, 48 k-points): 36 s (with a search for the band edges over many further k-points) and 60 s (bands at 7 k-points) on 16 vCPUs (Intel Xeon).", "r²SCAN single point with band energies, 2 runs (10 atoms): 25 s (80 k-points, bands at 1 k-point) and 26 s (48 k-points, bands at 7 k-points) on 4 vCPUs (Intel Xeon).", "Together these used 2.7 vCPU-hours."]}}